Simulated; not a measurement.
{"formula": "PbSbO2Br", "space_group": "Cmcm", "property": "Bader charges", "method": {"name": "r²SCAN, with Bader's analysis of the density", "program": "our DFT code", "known_error": "In our tests on over 100 crystals, our DFT code's and VASP's mean charges of an element differed by 0.01 e in the median, and by about 0.3 e at most, in perchlorates, where our DFT code's match a calculation with all the electrons."}, "notes": ["A Bader charge is not an oxidation state: in a salt it's usually smaller, and in an alloy it also counts how the atoms share the space.", "Our own script averages the atoms' charges, and gives any maximum of the density on a bond between two like atoms of a non-metal or metalloid to those atoms.", "The values leave out spin–orbit coupling.", "The remaining notes are on the crystal's structure and ground state.", "The gap in r²SCAN is typically 20 to 30% too narrow, by our tests.", "With spin–orbit coupling a gap in r²SCAN is usually too narrow, so it needn't be nearer the real one than the gap without."], "values": {"mean_charges_e": {"Pb": 1.38, "Sb": 1.9, "O": -1.29, "Br": -0.7}, "mean_basin_volumes_Å3": {"Pb": 22.1, "Sb": 19.1, "O": 13.6, "Br": 32.6}}, "structure": {"cell": {"a": 5.694, "b": 12.879, "c": 5.503}, "sites": [["Pb", "4c", 0, 0.1112, 0.25], ["Sb", "4c", 0, 0.4249, 0.25], ["O", "8e", 0.2757, 0, 0], ["Br", "4c", 0, 0.7561, 0.25]], "relaxed_in": "r²SCAN", "starting_structure": "a calculated one from the Materials Project"}, "ground_state": {"method": "r²SCAN", "program": "our DFT code", "energy_above_hull_meV_per_atom": 0, "magnetic_order": "none"}, "run_times": {"this_property": ["Our DFT code, r²SCAN single point with Bader charges (10 atoms, 200 k-points): 23 s on 4 vCPUs (Intel Xeon)."]}}